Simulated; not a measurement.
{"formula": "ScIr3B2", "space_group": "P6/mmm", "property": "surface energy and work function", "of": {"face": "(1 1 -2 1)", "terminations": ["Ir, with ScIr2B2 at 1.00 Å beneath it as cut", "ScIr2B2, with Ir at 1.00 Å beneath it as cut"]}, "method": {"name": "r²SCAN on a slab", "program": "dft", "known_error": "In our r²SCAN tests, work functions were 0.2 eV too low on average and up to 0.7 (37 faces of 16 crystals), and five elements' mean surface energies within 21% of measurement; compounds' are untested."}, "notes": ["The surface stress is rough: in our test on one face of a metal, it went from 0.8 to 1.9 N/m with the mesh and the thickness.", "The slab's two sides differ, so its energy and stress are their means, and any pair of numbers is in the order of the terminations.", "The slab is bare and stoichiometric. A learned potential (PET-OMat) chose its cut and starting positions, from which r²SCAN relaxed it, with its middle held. A reconstruction may have been missed, and no other thickness was tried.", "The values leave out spin–orbit coupling.", "The remaining notes are on the crystal's structure and ground state.", "r²SCAN can give a metal moments that are too large, or that the real one lacks, and can choose the wrong order."], "caution": "Some of these results are doubtful; see the notes after them.", "values": {"mean_surface_energy_J_per_m2": 2.02, "work_function_eV": [5.08, 4.93], "mean_tensile_surface_stress_averaged_over_directions_N_per_m": 3.5, "outer_atoms_move_out_from_slab_middle_A": [{"Ir": -0.55}, {"Sc": -0.15, "B": 0.15, "Ir": -0.2}]}, "structure": {"cell": {"a": 5.54, "c": 2.901}, "sites": [["Sc", "1a", 0, 0, 0], ["Ir", "3g", 0.5, 0, 0.5], ["B", "2c", "1/3", "2/3", 0]], "relaxed_in": "r²SCAN", "starting_structure": "a calculated one from the Materials Project", "slab": {"atoms": 72, "thickness_A": 12.0, "surface_cell": {"a": 8.02, "b": 9.6, "gamma": 90.0}}}, "ground_state": {"method": "r²SCAN", "program": "dft", "energy_above_hull_meV_per_atom": 57, "magnetic_order": "antiferromagnetic", "kind_of_order_is_decided_in_this_method": false}, "notes_on_the_results": {"notes": ["The slab loses the crystal's weak moments, of up to 0.25 μB, so its energy is counted from the crystal without them. A run can lose moments even where they would lower its energy, so a slab with moments may be lower.", "The cut breaks 20.8 Sc–Ir (3.13 Å), 18.2 Ir–Ir (2.77 to 2.90 Å), 15.6 Ir–B (2.16 Å), 10.4 Sc–B (3.20 Å) and 2.6 Sc–Sc (2.90 Å) bonds per nm², for the two new faces together.", "Another cut of this face gives 1.97 J/m².", "The remaining notes are on the crystal's structure and ground state.", "The magnetic order is undecided, since the lowest states are too close to rank with confidence."]}, "run_times": {"this_property": ["The learned potential PET-OMat, first guess at the structure, which DFT may not use (12 atoms): 7 s on 4 vCPUs (Intel Xeon).", "The learned potential PET-OMat, screening and relaxations of candidate slabs, 3 runs (at most 96 atoms): from 44 s (1 face) to 3.3 min (10 faces) on 16 vCPUs (Intel Xeon), summing to 5.4 min.", "r²SCAN relaxation in a fixed cell, 9 runs (spin-polarised, cell with vacuum): from 76 s (24 atoms, 91 k-points, 5 steps) to 13 min (72 atoms, 20 k-points, 10 steps) on 16 vCPUs (AMD EPYC), summing to 60 min.", "r²SCAN single point, 13 runs: from 19 s (12 atoms, 1,380 k-points) to 4.4 min (48 atoms, 95 k-points, spin-polarised, cell with vacuum) on 16 vCPUs (AMD EPYC), summing to 21 min.", "Together these used 23 vCPU-hours.", "These runs were for 6 cuts of its faces together."]}}